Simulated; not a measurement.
{"formula": "HfZr2Ni4Sb4", "space_group": "I-42m", "property": "elastic stiffness", "method": {"name": "r²SCAN, from the stresses under strains of about 1% with the atoms relaxed, at 0 K", "program": "dft", "known_error": "In our tests of r²SCAN on semiconductors and insulators without moments, the bulk modulus was typically 6% from the measured one (167 crystals), and the shear modulus 4%, mostly too high (57)."}, "notes": ["The constants are the independent ones, in Voigt's notation, with x along a and y in the plane of a and b.", "The first three moduli are a polycrystal's, as Hill's means of Reuss's and Voigt's bounds, and they give the sound speeds and the Debye temperature. The hydrostatic bulk modulus is a single crystal's, in the limit of zero pressure. The minimum conductivity is Cahill's estimate of what vibrations alone would carry in the same solid fully disordered, at high temperature, and isn't the crystal's.", "An elastically stable crystal can still have unstable vibrations.", "The values leave out spin–orbit coupling."], "caution": "The crystal's structure or ground state is in some doubt; see the notes after the results.", "values": {"bulk_modulus_GPa": 119, "shear_modulus_GPa": 69.5, "young_modulus_GPa": 175, "poisson_ratio": 0.26, "elastically_stable": true, "elastic_constants_GPa": {"C11": 223, "C12": 68.6, "C13": 67.7, "C33": 215, "C44": 63.4, "C66": 69.9}, "density_g_per_cm3": 8.17, "hydrostatic_bulk_modulus_GPa": 119, "bulk_modulus_bounds_GPa": [119, 119], "shear_modulus_bounds_GPa": [69.3, 69.8], "universal_anisotropy_index": 0.04, "bulk_over_shear_modulus": 1.71, "young_moduli_along_x_y_z_GPa": [190, 190, 184], "linear_compressibilities_along_x_y_z_per_TPa": [2.76, 2.76, 2.91], "longitudinal_sound_speed_km_per_s": 5.09, "transverse_sound_speed_km_per_s": 2.92, "mean_sound_speed_km_per_s": 3.24, "debye_temperature_K": 355, "minimum_lattice_thermal_conductivity_W_per_m_K": 0.82}, "structure": {"cell": {"a": 6.059, "c": 11.991}, "sites": [["Hf", "2a", 0, 0, 0], ["Zr", "4d", 0, 0.5, 0.25], ["Ni", "8i", 0.239, 0.239, 0.1283], ["Sb", "4c", 0, 0.5, 0], ["Sb", "4e", 0, 0, 0.2624]], "relaxed_in": "r²SCAN", "starting_structure": "a calculated one from the Open Quantum Materials Database"}, "ground_state": {"method": "r²SCAN", "program": "dft", "energy_above_hull_meV_per_atom": 1, "magnetic_order": "none"}, "notes_on_the_results": {"notes": ["The remaining notes are on the crystal's structure and ground state.", "Without spin–orbit coupling, a narrow gap in r²SCAN of a compound of Sb, Te, Hg or Tl can be too wide as well as too narrow."]}, "run_times": {"this_property": ["r²SCAN relaxation in a fixed cell for the elastic constants, 5 runs (11 atoms, 245 k-points): from 15 s (1 step) to 51 s (4 steps) on 16 vCPUs (AMD EPYC), summing to 2.7 min."]}}